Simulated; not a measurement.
{"formula": "SrCmVO4", "space_group": "Aem2", "property": "band gap", "method": {"name": "HSE06, without phonons or spin–orbit coupling, but for the values that name the coupling", "program": "dft", "known_error": "We have no test on such magnets, and in our tests on four magnetic dioxides of actinides HSE06 missed the measured gap by 0.3 eV on average."}, "notes": ["The least direct gap is taken within one spin.", "HSE06's band edges were sought on its k-mesh, at points where the ground state's bands lie at or near their edges, and where its own levels pointed to a narrower gap. So a place that symmetry doesn't fix is usually taken from those bands, and is only rough.", "HSE06 can hold up moments and open a false gap in a compound that is really a metal, as many with one d electron or a mixed valence are.", "That is with the moments along c, and is only an estimate, since a magnet's band edges may be other states in the two methods.", "Coordinates of k are in the reciprocal axes of the conventional cell.", "The remaining notes are on the crystal's structure and ground state.", "Nearly all the compounds of Cm from which the hull is built are copies of like elements' compounds, so a missing competing phase is likelier than usual.", "r²SCAN+U can choose the wrong magnetic order, or give one to a crystal that really has none."], "structure": {"cell": {"a": 5.581, "b": 5.412, "c": 12.285}, "sites": [["Sr", "4c", 0.24, 0.25, 0], ["Cm", "4c", 0.2714, 0.25, 0.286], ["V", "4c", 0.2506, 0.25, 0.643], ["O", "4a", 0, 0, 0.1667], ["O", "4b", 0.5, 0, 0.1356], ["O", "4c", 0.2154, 0.25, 0.4695], ["O", "4c", 0.3121, 0.25, 0.8091]], "relaxed_in": "r²SCAN+U (U = 1 eV on V)", "starting_structure": "a guess, made by putting other elements into another crystal's structure, with its cell estimated from like compounds, by learned potentials and a fit to DFT's volumes"}, "values": {"band_gap_eV": 2.47, "gap_type": "indirect", "valence_top_at": "zone-boundary point k = (0, 0, 1)", "conduction_bottom_at": "near k = (0.33, 0, 1)", "least_direct_gap_eV": 2.55, "least_direct_gap_at": "zone-boundary point k = (0, 0, 1)", "band_gap_with_spin_orbit_eV": 2.47, "sizes_of_the_largest_moments_within_atomic_spheres_μB": {"Cm": 6.35, "V": 1.47}}, "ground_state": {"method": "r²SCAN+U", "program": "dft", "energy_above_hull_meV_per_atom": 0, "band_gap_eV": 0.94, "band_gap_with_spin_orbit_eV": 0.94, "magnetic_order": "ferrimagnetic"}, "notes_on_the_results": {"notes": ["Both edges belong to the minority spin.", "Spin–orbit coupling doesn't change the gap in r²SCAN+U on this structure, and so is taken not to change HSE06's."]}, "run_times": {"this_property": ["HSE06 single point with band energies (14 atoms, 36 k-points, bands at 6 k-points, spin-polarised): 3.4 min on 16 vCPUs (Intel Xeon)."]}}